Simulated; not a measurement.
{"formula": "MgAg8Sn2", "space_group": "Immm", "property": "plasma frequency and Fermi velocity", "method": {"name": "r²SCAN", "program": "The DFT code and BoltzTraP2 26.3.1", "known_error": "In our tests on 28 metals, its plasma frequencies missed the measured ones by 13% in the median and were mostly too high, most of all in the magnets Fe and FeSn, at 1.7 and 2.6 times the measured."}, "notes": ["BoltzTraP2 interpolated the bands from 9371 irreducible k-points. The sums over the Fermi surface are at 300 K, without spin–orbit coupling. The plasma frequency is Drude's, unscreened. All electrons are taken to have one mean free path λ, which isn't calculated. Correlations that make electrons heavier are left out.", "The remaining notes are on the crystal's structure and ground state.", "r²SCAN puts grey tin, the reference for Sn, about 0.1 eV per atom too far below white tin, the metal (against the real difference in Mehl et al., arXiv:2010.07168). So a metal's formation energy can be about 0.1 eV too high for each Sn atom, as our fit to measured intermetallics also finds, with a wide scatter. That changes its energy above the hull only where elemental Sn is a competing phase."], "values": {"plasma_frequency_eV": 6.35, "rms_fermi_velocity_1e5_m_per_s": 10.1, "resistivity_times_mean_free_path_1e-16_ohm_m2": 12.8, "lowest_plasma_frequency_eV": 5.88, "highest_plasma_frequency_eV": 6.7, "resistivity_times_mean_free_path_along_best_axis_1e-16_ohm_m2": 11.9, "resistivity_times_mean_free_path_along_worst_axis_1e-16_ohm_m2": 14.5}, "structure": {"cell": {"a": 4.164, "b": 8.62, "c": 11.845}, "sites": [["Mg", "2a", 0, 0, 0], ["Ag", "4h", 0, 0.2626, 0.5], ["Ag", "4j", 0.5, 0, 0.1706], ["Ag", "8l", 0, 0.2502, 0.1633], ["Sn", "4i", 0, 0, 0.3488]], "relaxed_in": "r²SCAN", "starting_structure": "a calculated one from the Alexandria database"}, "ground_state": {"method": "r²SCAN", "program": "dft", "energy_above_hull_meV_per_atom": 58, "magnetic_order": "none"}, "notes_on_the_results": {"notes": ["The plasma frequency is 6.70 eV along b, 6.45 along a and 5.88 along c, with a root mean square of 6.35. On their own k-mesh, these sums have 0.29 states per eV and atom at the Fermi level.", "The resistivity times λ is 11.9 × 10⁻¹⁶ Ω m² along b, 12.3 along a and 14.5 along c, with a harmonic mean of 12.8.", "The remaining notes are on the crystal's structure and ground state.", "Another structure of this formula, one from Alexandria in space group C2/m, lies 16 meV per atom below the crystal."]}, "run_times": {"this_property": ["r²SCAN single point with band energies, 26 runs (11 atoms, 288 k-points): from 14 s (bands at 76 k-points) to 68 s (bands at 781 k-points) on 16 vCPUs, summing to 18 min.", "BoltzTraP2, band interpolation and Boltzmann transport, 4 runs (11 atoms, 6 bands): from 10 s (188 irreducible k-points) to 18 s (1,151 irreducible k-points) on 4 vCPUs (AMD EPYC), summing to 56 s.", "BoltzTraP2, band interpolation and Boltzmann transport, 2 runs (11 atoms, 6 bands): 40 s (3,278 irreducible k-points) and 5.0 min (9,371 irreducible k-points) on 32 vCPUs.", "Together these used 7.8 vCPU-hours."]}}